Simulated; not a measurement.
{"what": "Modifying a surface, as before an etch: added Cl, on bare CoSi₂(111), ending in a Si–Co–Si trilayer", "coverage": "1 Cl atom in the cell, which is 0.9 per nm², or 1/9 for each (1×1) cell of the unreconstructed face", "series": "The coverage changes, through 1, 4, 9, 14 and 18 in the cell.", "method": "Plane-wave PAW DFT in our DFT code, with a smooth cutoff centred on 570 eV, a shifted 3×3 mesh, a dipole correction, and Gaussian smearing of 0.2 eV, extrapolated to zero. Slabs and gases were relaxed in r²SCAN+rVV10. RPBE and rev-vdW-DF2 are single points on the r²SCAN+rVV10 structures and lattice, and of those only rev-vdW-DF2 has dispersion. The cell keeps the untreated lattice, so a modified layer can be strained. Energies have no zero-point, thermal or spin–orbit terms, and none is a barrier. Each slab's energy had a search for lower electronic states, spin-polarised ones included. Each gas is the lowest of a few shapes, in each functional's own lowest spin, which needn't be the measured ground state.", "starting_surface": "Co₂₇Si₅₄, over 109.8 Å². The slab was cut from the bulk crystal, with 3 Si–Co–Si trilayers. The lowest is held at the bulk's places.", "search": "Basin hopping with short anneals, on the learned potentials PET-MAD-XS and PET-MAD-S (1.6), which have no spin, tried 4,673 structures, with the added atoms on the surface, in its bonds and beneath it. The lowest structures with other added elements were also tried here, first on a learned potential. The surface's own atoms could move, but none was added or lost. A structure didn't count if a molecule had come off, if two like added atoms had bonded, if one lay among the held atoms, or if it stood over 6 Å above the starting top. DFT calculated 3 of them and relaxed 3, with PET-MAD-S choosing the optimiser's steps. DFT ranked them without spin, apart from the few that had a search for lower states. The lowest in this cell needn't be the real surface's form, nor one that it can reach.", "known_errors": "This surface's values haven't been checked against measurements. On elemental metals, r²SCAN+rVV10 overbound 14 measured adatoms by a mean 12% of their bonds (0.41 eV), and RPBE erred by 5%. Against nine measured enthalpies of reactions among main-group gases, the bare electronic energies were off by a mean 2% (0.16 eV) in r²SCAN+rVV10, 8% in RPBE, 5% in rev-vdW-DF2 and 2% in HSE06. Against four of tungsten's fluorides, which also lack spin–orbit coupling, r²SCAN+rVV10 overbound by a mean 7% (0.9 eV). Removal energies haven't been checked against measurements, and aren't etch rates. They can jump by several eV between coverages, with how well the hole heals. Of about 1,600 whose remaining atoms another calculation also reached, a fifth were over 10% lower with the rest in its lowest known form. RPBE's removal energies can be far below the others'. In one test each on Si, TiN and HfO₂, relaxing the slabs in RPBE at its own volume raised them by 1, 5 and 19% (up to 0.65 eV), which closed under a fifth of that difference. A second search, twice as hard and from another seed, ended over 0.05 eV a cell above or below the first in 3 of 78 plain overlayers, and in 33 of 76 rebuilt layers. Those 33 differed by a median 3% of the mean reaction energy (0.04 eV), and four by over 10%. On the same structures and one k-point, VASP differed from our DFT code by a mean 0.7% in both 173 reaction energies (0.01 eV) and 100 removal energies (0.03 eV). ", "lowest_structure_in_r²SCAN+rVV10": "The added atoms lie on the surface, and break none of its back bonds.", "reaction_energies_eV (negative is downhill)": [{"reaction": "1/2 Cl₂(g) → Cl(surface)", "mean_from_the_starting_surface": {"r²SCAN+rVV10": -2.14, "RPBE": -1.48, "rev-vdW-DF2": -1.85}, "methods_on_its_sign": "they agree"}, {"reaction": "Cl(g) → Cl(surface)", "mean_from_the_starting_surface": {"r²SCAN+rVV10": -3.45, "RPBE": -2.77, "rev-vdW-DF2": -3.26}, "methods_on_its_sign": "they agree"}, {"reaction": "HCl(g) → Cl(surface) + 1/2 H₂(g)", "mean_from_the_starting_surface": {"r²SCAN+rVV10": -1.18, "RPBE": -0.57, "rev-vdW-DF2": -0.99}, "methods_on_its_sign": "they agree"}], "taking_off_an_atom": {"about": "The energy to take one atom of the surface into the gas, alone or with ligands from within 5 Å. PET-MAD-S ranked up to 12 unlike atoms that have enough within that reach, mostly with only their own and the nearest others, and DFT relaxed what the easiest of those left behind. That had no further search, so each value is an upper bound on its reaction's energy in this cell. A lone atom was taken from a modified site. Bonds and moves are net changes, since a like atom can drop into the hole. Only these products were tried.", "from_this_surface": [{"leaves_as": "Co(g)", "its_unpaired_electrons_in_r²SCAN+rVV10": 3, "energy_eV": {"r²SCAN+rVV10": 6.0, "RPBE": 5.44, "rev-vdW-DF2": 6.36}, "methods_on_the_sign": "they agree", "bonds_cut": {"Co–Si": 7, "Co–Cl": 1}, "atoms_tried": 1, "largest_move_of_the_rest_Å": 0.29}], "from_the_starting_surface": [{"leaves_as": "Co(g)", "its_unpaired_electrons_in_r²SCAN+rVV10": 3, "energy_eV": {"r²SCAN+rVV10": 6.18, "RPBE": 5.77, "rev-vdW-DF2": 6.63}, "methods_on_the_sign": "they agree", "bonds_cut": {"Co–Si": 7}, "atoms_tried": 1, "largest_move_of_the_rest_Å": 0.15}]}, "the_modified_layer": {"about": "All in r²SCAN+rVV10, as means over each group. For the surface's own atoms, two numbers are the values before and after the modification. Bonds are judged by distance. A back bond joins two of the starting surface's atoms, other than H and terminal groups, and counts as broken once it's 25% longer or another atom has gone into it. ICOHP (more negative for a stronger covalent bond, and not a bond energy) and the bond order ICOBI come from our DFT code's own, still provisional projection, and compare only between bonds of the same elements. Bader's charges are left out where their basins are in doubt. Löwdin's depend on the projection, and show only trends.", "added_atoms": [{"atoms": "1 Cl, bonded to 1 Co and 1 Si", "height_over_those_Å": 1.95, "Bader_charge_e": -0.68, "Löwdin_charge_e": -0.14, "Cl–Co": {"length_Å": 2.386, "ICOHP_eV": -1.22, "ICOBI": 0.2}, "Cl–Si": {"length_Å": 2.163, "ICOHP_eV": -5.52, "ICOBI": 0.67}}], "lowest_and_highest_added_atom_over_the_starting_top_Å": [1.67, 1.67], "mean_distance_to_the_nearest_like_added_atom_Å": {"Cl": 11.26}, "the_surface's_atoms": [{"atoms": "1 Co, bonded to 1 Cl of the added atoms", "rise_Å": 0.18, "Bader_charge_e": [-1.02, -0.69], "change_of_Löwdin_charge_e": 0.05, "back_bonds_an_atom": {"before": 7.0, "kept": 7.0}, "kept_back_bonds": {"to": "Si", "length_Å": [2.287, 2.339], "ICOHP_eV": [-2.06, -1.79], "ICOBI": [0.352, 0.312]}}, {"atoms": "1 Si, bonded to 1 Cl of the added atoms", "rise_Å": -0.06, "Bader_charge_e": [0.41, 0.9], "change_of_Löwdin_charge_e": 0.25, "back_bonds_an_atom": {"before": 3.0, "kept": 3.0}, "kept_back_bonds": {"to": "Co", "length_Å": [2.264, 2.259], "ICOHP_eV": [-2.43, -2.22], "ICOBI": [0.438, 0.383]}}], "broken_back_bonds_in_the_cell": 0}, "levels_eV": {"work_function_before_and_after": {"r²SCAN+rVV10": [5.33, 5.22], "RPBE": [5.05, 4.95], "rev-vdW-DF2": [5.3, 5.21]}, "its_change": {"r²SCAN+rVV10": -0.11, "RPBE": -0.1, "rev-vdW-DF2": -0.09}}, "other_structures": {"others_that_r²SCAN+rVV10_relaxed_to_within_0.01_to_0.2_eV_a_cell": 1, "some_with_other_sites_or_bonds (which needn't be the next lowest)": [{"r²SCAN+rVV10_energy_above_this_one_eV_a_cell": 0.1, "added_atoms": "1 Cl bonded to 1 Si. Broken bonds of the surface's own: 0."}, {"r²SCAN+rVV10_energy_above_this_one_eV_a_cell": 0.47, "added_atoms": "1 Cl bonded to 1 Co and 1 Si. Broken bonds of the surface's own: 1. New ones: 3."}]}, "structure": {"about": "Relaxed in r²SCAN+rVV10, in Cartesian Å, and without its 36 deepest atoms.", "cell": [[11.259, 0.0, 0.0], [-5.629, 9.75, 0.0], [0.0, 0.0, 27.0]], "added": ["Cl -1.01 2.75 11.26"], "others": ["Si 0.01 8.66 9.61", "Si 5.62 5.42 9.59", "Si 7.41 2.13 9.57", "Si -1.89 5.51 9.57", "Si -3.74 8.66 9.57", "Si 3.76 2.16 9.57", "Si 3.77 8.65 9.56", "Si 1.90 5.41 9.56", "Si 0.10 2.11 9.52", "Co 9.36 3.26 9.11", "Co 0.01 6.48 8.94", "Co 1.90 9.75 8.94", "Co 7.50 6.50 8.93", "Co 5.63 3.26 8.93", "Co 3.76 6.50 8.92", "Co -1.85 9.73 8.92", "Co -5.60 9.74 8.86", "Co 1.89 3.23 8.86", "Si 9.39 1.09 8.16", "Si 0.00 4.32 8.16", "Si 7.53 4.32 8.16", "Si 1.88 7.58 8.14", "Si 5.63 1.07 8.12", "Si -1.87 7.59 8.12", "Si 3.77 4.34 8.12", "Si 5.63 7.57 8.12", "Si 1.94 1.05 8.11", "Si 9.38 3.25 6.72", "Si 1.88 9.75 6.64", "Si 0.00 6.50 6.64", "Si 5.64 3.25 6.63", "Si -3.74 6.49 6.63", "Si 3.75 6.50 6.63", "Si -1.86 9.74 6.62", "Si 5.63 9.74 6.58", "Si 1.89 3.25 6.58", "Co 9.38 1.10 5.87", "Co -0.02 4.32 5.87", "Co 7.53 4.32 5.86", "Co 1.87 7.59 5.84", "Co -1.87 7.58 5.84", "Co 5.64 1.08 5.84", "Co 1.88 1.08 5.83", "Co 3.77 4.34 5.83", "Co 5.63 7.57 5.83"]}, "run_times": ["r²SCAN+rVV10 relaxation of the starting surface in our DFT code, with other functionals' single points (81 atoms): 1,165 s on 16 vCPUs (AMD EPYC).", "r²SCAN+rVV10 relaxations of a gas in our DFT code, with other functionals' single points, 5 runs (1 to 2 atoms): 29 to 666 s each on 8 vCPUs (AMD EPYC).", "relaxations with the treatment undone, on the learned potential PET-MAD-S (1.6): 21 s on 32 vCPUs (AMD EPYC).", "r²SCAN+rVV10 relaxations of the surfaces that products leave behind, in our DFT code, with other functionals' single points, 2 runs (80 to 81 atoms): 651 to 1,407 s each on 32 vCPUs (AMD EPYC, Intel Xeon).", "basin hopping on the learned potentials PET-MAD-XS and PET-MAD-S (1.6), 2 runs (82 atoms): 528 to 706 s each on 16 vCPUs (AMD EPYC).", "r²SCAN+rVV10 relaxations of a coverage's candidates in our DFT code, with other functionals' single points (82 atoms): 7,129 s on 32 vCPUs (Intel Xeon).", "relaxations with a learned potential, and not DFT (82 atoms): 1 s on one shared H100."]}